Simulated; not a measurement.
{"material": "amorphous SiO₂/largely crystalline HfO₂ with an oxide layer of 75% Ta and 25% Lu", "family": "dipole layers between amorphous silica and largely crystalline hafnia", "design": {"dopant": "Lu", "codopant": "Ta", "share": 75}, "added_cations_1e14_per_cm2": {"Lu": 1.81, "Ta": 5.44}, "method": "Learned potentials made this structure. NEP89 quenched the two films, and PET-MAD relaxed them, and then, with every mass set to 25 u, melted the middle of the stack at 5000 K, held it at 3200 K for 4.5 ps, cooled it to 1400 K in 9 ps and then to 100 K, and relaxed it. r²SCAN at 500 eV (PAW, Γ point, dipole correction) then relaxed it for up to 12 steps, towards 0.12 eV/Å. Atoms tagged 0 stayed where the potentials put them, and those tagged 2 moved as one body. The undoped stacks' and crystalline oxides' values were calculated beforehand in the DFT code, with the same PAW files. A threshold shift is the vacuum step of a blank, which is the same stack with a layer of HfO₂, less this stack's.", "check_against_measurements": "This method missed its check: for six elements, differences between mean shifts were 0.32 V off, where 0.25 was allowed and predicting no change gives 0.44. That supports a large change's direction, and not its size. The other quantities are unchecked. No measured shift was compared for Lu.", "limits": "There is no silicon channel, gate metal or fixed charge, and the layer was put at the interface by hand. The potentials have no explicit long-range electrostatics. PET-MAD's energies favour large dipoles more than r²SCAN's do, so it probably exaggerates differences between layers. The slab's free faces can set its gap. The melt's height is fixed by an assumed volume for each oxide, which the added thickness mostly repeats.", "note": "This is one small glass. Its step scatters from glass to glass by 0.6 to 1.2 V, depending on the layer, so only the mean of many is a prediction. A state's shares are as the DFT code divides it among the atoms, and another division would give other shares.", "zero_of_the_shifts": "The blank only adds HfO₂ to HfO₂, which should shift nothing, yet its vacuum step lies 0.26 ± 0.05 V from that of the stack with no layer, for an unknown cause. So the zero of these shifts is unsure by about that much, and those from the blank were mostly more negative than the measured ones.", "threshold_shift_of_all_cells_V": {"mean": 0.035, "standard_error": 0.078, "cells": 127, "mean_from_the_stack_with_no_layer": 0.296}, "r2SCAN": {"vacuum_step_hafnia_less_silica_eV": -1.221, "slab_gap_eV": 4.077, "highest_filled_state_shares": {"Si": 0.0, "O": 0.95, "Hf": 0.04, "Ta": 0.0, "Lu": 0.0}, "lowest_empty_state_shares": {"Si": 0.01, "O": 0.37, "Hf": 0.08, "Ta": 0.53, "Lu": 0.02}, "threshold_shift_V": 0.26, "largest_force_left_eV_per_angstrom": 0.154, "dopants": {"Lu": {"effective_coordination_number": 5.77, "oxygen_bond_angstrom": 2.223, "share_of_its_oxygens_on_Si": 0.25, "share_of_its_oxygens_on_Hf": 0.58}, "Ta": {"effective_coordination_number": 5.02, "oxygen_bond_angstrom": 1.943, "share_of_its_oxygens_on_Si": 0.32, "share_of_its_oxygens_on_Hf": 0.68}}, "Si_O_Si_bridges": 39, "oxygens_on_one_Si": 17, "O_O_bonds": 0}, "structure_from_the_learned_potentials": {"cell_angstrom": [10.5, 10.5, 30.0], "elements": "Si O Si O O Si Si O Si O O O O Si O Si O O O O Si O Si O O Si Si Si O O O O Si O O Si O O O Si O O O Si O Si O O O O O O O Si Si O O O O O O O Si Si Si O Si O O Si O O Hf Hf Hf Hf Hf O O O Hf Hf O Hf Hf O O O O O O Hf O O O O O O Hf Hf O Hf O O O O O O Hf O O O Hf O Hf O Hf Hf O O O O O Hf O Hf O O O O O Hf Hf O Hf Hf O O O O O O O O O O O O O Ta Lu O Ta O O O Lu Ta O O Ta O Ta Ta O O O O O O", "tags": "11110010100100000000010111100001010100101010001010110011000111111111001122212222211122112112121211111212111212122212112122121212122112212111212211111111111111111111111111", "positions_angstrom": [[7.792, 5.66, 8.015], [4.846, 2.926, 12.351], [0.932, 1.899, 11.338], [6.633, 4.734, 13.27], [0.617, 8.298, 5.987], [5.634, 7.336, 8.668], [5.153, 4.102, 13.44], [6.863, 6.361, 9.117], [9.367, 10.359, 11.522], [8.092, 10.269, 8.063], [0.619, 5.64, 6.123], [4.785, 7.835, 9.951], [3.835, 1.949, 5.497], [0.667, 4.243, 6.953], [4.625, 6.351, 7.842], [8.202, 0.136, 6.469], [4.425, 3.103, 7.738], [7.179, 9.641, 5.657], [0.771, 4.534, 8.551], [8.822, 2.155, 8.697], [4.677, 1.736, 8.576], [8.813, 6.43, 7.208], [8.435, 2.931, 7.33], [2.388, 9.036, 9.914], [3.99, 5.239, 13.373], [2.452, 5.154, 13.927], [3.918, 1.781, 11.679], [1.352, 7.004, 6.583], [7.817, 1.752, 6.346], [5.42, 7.312, 5.495], [9.778, 3.491, 6.63], [10.323, 9.443, 10.564], [3.579, 0.453, 6.14], [0.274, 3.357, 11.129], [2.006, 3.444, 6.52], [3.234, 7.764, 10.481], [9.753, 10.49, 5.988], [1.272, 7.04, 8.216], [3.254, 8.041, 12.084], [5.799, 8.831, 6.062], [4.324, 0.31, 12.282], [2.869, 7.014, 6.034], [2.36, 2.037, 12.112], [7.788, 0.97, 9.112], [6.238, 1.427, 8.9], [0.658, 9.84, 6.485], [8.122, 7.261, 14.386], [2.009, 0.063, 5.93], [0.086, 5.916, 10.554], [0.725, 9.852, 8.094], [8.139, 0.473, 10.62], [8.825, 9.506, 12.784], [3.978, 0.544, 7.718], [3.627, 3.347, 6.342], [7.64, 4.359, 19.703], [1.267, 1.032, 9.993], [5.976, 8.555, 7.654], [4.214, 4.76, 5.744], [7.401, 4.099, 7.854], [6.649, 3.645, 18.642], [0.221, 6.62, 18.357], [4.031, 1.842, 10.066], [0.166, 4.845, 11.788], [1.189, 5.916, 9.361], [8.45, 1.824, 15.739], [4.981, 3.461, 14.945], [1.074, 9.944, 9.641], [0.795, 2.975, 18.525], [4.566, 9.791, 5.579], [4.319, 6.324, 6.239], [10.31, 1.038, 12.141], [2.597, 6.297, 10.143], [6.752, 4.406, 22.973], [9.339, 2.653, 24.072], [4.088, 9.655, 24.064], [2.426, 4.242, 19.055], [9.341, 9.652, 24.069], [8.192, 0.906, 24.497], [5.342, 6.154, 22.488], [2.621, 6.155, 22.684], [1.505, 4.406, 22.975], [4.948, 6.017, 20.461], [6.526, 4.562, 20.898], [10.438, 2.377, 20.274], [9.338, 6.151, 24.071], [5.383, 4.408, 24.448], [1.125, 7.892, 20.84], [5.88, 6.494, 18.771], [0.132, 7.908, 24.438], [6.305, 7.878, 20.819], [5.204, 0.934, 18.732], [1.505, 7.906, 22.968], [1.549, 1.729, 15.921], [8.191, 4.406, 24.499], [2.168, 8.053, 16.925], [0.132, 4.401, 24.445], [4.732, 6.266, 16.422], [8.872, 3.512, 20.222], [3.839, 7.52, 17.752], [0.565, 3.447, 16.49], [1.404, 0.808, 20.8], [6.754, 7.9, 22.969], [4.568, 0.869, 15.222], [2.618, 2.658, 22.688], [6.585, 1.038, 20.912], [9.404, 0.748, 20.066], [8.356, 5.83, 19.539], [0.094, 2.648, 22.489], [5.073, 2.371, 20.301], [7.873, 6.152, 22.678], [9.139, 8.179, 20.006], [5.339, 2.664, 22.488], [6.755, 0.906, 22.97], [2.618, 9.656, 22.676], [0.057, 9.682, 20.312], [5.381, 0.907, 24.436], [5.626, 0.181, 16.876], [5.604, 9.856, 20.345], [8.192, 7.898, 24.497], [7.151, 9.441, 15.51], [7.867, 2.657, 22.683], [2.942, 7.909, 24.495], [7.803, 7.506, 17.195], [4.089, 2.657, 24.074], [4.103, 4.216, 20.389], [1.502, 0.905, 22.97], [5.175, 8.726, 16.86], [2.942, 0.904, 24.495], [1.131, 4.584, 20.614], [0.09, 9.657, 22.484], [5.382, 7.906, 24.44], [0.715, 6.665, 16.385], [6.34, 7.429, 15.646], [2.941, 4.409, 24.505], [4.09, 6.156, 24.074], [10.408, 6.399, 20.223], [5.341, 9.651, 22.481], [1.739, 4.962, 17.228], [8.342, 3.049, 14.599], [4.032, 0.664, 20.871], [0.097, 6.151, 22.491], [10.304, 8.502, 15.67], [0.132, 0.9, 24.443], [7.864, 9.653, 22.687], [6.88, 9.457, 18.785], [2.442, 9.659, 14.45], [9.991, 5.062, 15.581], [7.133, 5.404, 15.772], [3.092, 2.309, 19.389], [3.844, 9.292, 13.359], [5.681, 4.39, 16.87], [3.286, 6.244, 19.26], [2.927, 0.39, 19.206], [2.297, 3.745, 14.804], [6.995, 1.549, 16.371], [1.518, 5.05, 12.616], [1.413, 10.024, 16.319], [3.427, 2.29, 15.716], [1.215, 10.062, 18.637], [9.382, 5.058, 12.737], [8.298, 4.916, 14.316], [9.214, 0.49, 15.16], [7.519, 7.684, 18.977], [8.765, 9.089, 14.65], [3.857, 3.235, 17.237], [5.163, 8.296, 14.15], [1.947, 6.374, 14.814], [9.383, 2.503, 16.853], [3.9, 9.106, 19.317], [3.262, 0.443, 17.268]]}, "structure_after_r2SCAN": {"cell_angstrom": [10.5, 10.5, 30.0], "elements": "Si O Si O O Si Si O Si O O O O Si O Si O O O O Si O Si O O Si Si Si O O O O Si O O Si O O O Si O O O Si O Si O O O O O O O Si Si O O O O O O O Si Si Si O Si O O Si O O Hf Hf Hf Hf Hf O O O Hf Hf O Hf Hf O O O O O O Hf O O O O O O Hf Hf O Hf O O O O O O Hf O O O Hf O Hf O Hf Hf O O O O O Hf O Hf O O O O O Hf Hf O Hf Hf O O O O O O O O O O O O O Ta Lu O Ta O O O Lu Ta O O Ta O Ta Ta O O O O O O", "tags": "11110010100100000000010111100001010100101010001010110011000111111111001122212222211122112112121211111212111212122212112122121212122112212111212211111111111111111111111111", "positions_angstrom": [[7.863, 5.627, 8.121], [4.867, 2.772, 12.342], [0.921, 1.87, 11.328], [6.662, 4.517, 13.231], [0.617, 8.298, 5.987], [5.634, 7.336, 8.668], [5.169, 3.931, 13.438], [6.863, 6.361, 9.117], [9.366, 10.337, 11.488], [8.092, 10.269, 8.063], [0.619, 5.64, 6.123], [4.783, 7.834, 9.952], [3.835, 1.949, 5.497], [0.667, 4.243, 6.953], [4.625, 6.351, 7.842], [8.202, 0.136, 6.469], [4.425, 3.103, 7.738], [7.179, 9.641, 5.657], [0.771, 4.534, 8.551], [8.822, 2.155, 8.697], [4.677, 1.736, 8.576], [9.034, 6.351, 7.503], [8.435, 2.931, 7.33], [2.389, 9.008, 9.894], [4.045, 5.106, 13.334], [2.503, 5.064, 13.886], [3.886, 1.698, 11.655], [1.352, 7.004, 6.583], [7.817, 1.752, 6.346], [5.42, 7.312, 5.495], [9.778, 3.491, 6.63], [10.319, 9.411, 10.545], [3.579, 0.453, 6.14], [0.251, 3.316, 11.096], [2.006, 3.444, 6.52], [3.226, 7.732, 10.464], [9.753, 10.49, 5.988], [1.272, 7.04, 8.216], [3.175, 7.967, 12.072], [5.799, 8.831, 6.062], [4.248, 0.207, 12.23], [2.869, 7.014, 6.034], [2.345, 2.005, 12.102], [7.788, 0.97, 9.112], [6.238, 1.427, 8.9], [0.658, 9.84, 6.485], [8.06, 7.158, 14.26], [2.009, 0.063, 5.93], [0.11, 5.902, 10.563], [0.725, 9.852, 8.094], [8.138, 0.469, 10.613], [8.785, 9.471, 12.718], [3.978, 0.544, 7.718], [3.627, 3.347, 6.342], [7.594, 4.336, 19.57], [1.259, 1.003, 9.989], [5.976, 8.555, 7.654], [4.214, 4.76, 5.744], [7.401, 4.099, 7.854], [6.619, 3.572, 18.531], [0.189, 6.565, 18.238], [4.005, 1.804, 10.049], [0.187, 4.802, 11.768], [1.19, 5.909, 9.352], [8.602, 1.701, 15.657], [4.991, 3.29, 14.94], [1.076, 9.918, 9.637], [0.799, 2.963, 18.395], [4.566, 9.791, 5.579], [4.319, 6.324, 6.239], [10.312, 0.994, 12.136], [2.618, 6.261, 10.106], [6.659, 4.39, 22.82], [9.246, 2.637, 23.919], [3.996, 9.64, 23.912], [2.408, 4.226, 18.922], [9.248, 9.637, 23.916], [8.099, 0.891, 24.344], [5.25, 6.138, 22.336], [2.528, 6.139, 22.531], [1.412, 4.39, 22.823], [4.901, 6.012, 20.305], [6.491, 4.583, 20.754], [10.39, 2.374, 20.123], [9.245, 6.136, 23.918], [5.29, 4.393, 24.295], [1.016, 7.876, 20.701], [5.845, 6.426, 18.602], [0.039, 7.892, 24.285], [6.216, 7.864, 20.639], [5.14, 0.918, 18.526], [1.412, 7.89, 22.815], [1.445, 1.706, 15.666], [8.098, 4.39, 24.347], [2.093, 8.078, 16.797], [0.039, 4.386, 24.293], [4.674, 6.216, 16.293], [8.856, 3.55, 20.114], [3.755, 7.524, 17.596], [0.581, 3.428, 16.358], [1.315, 0.772, 20.654], [6.661, 7.885, 22.817], [4.578, 0.735, 15.35], [2.525, 2.642, 22.535], [6.496, 0.999, 20.752], [9.325, 0.768, 19.92], [8.293, 5.81, 19.358], [0.001, 2.632, 22.337], [4.986, 2.325, 20.128], [7.78, 6.136, 22.525], [9.041, 8.149, 19.85], [5.246, 2.648, 22.336], [6.662, 0.89, 22.817], [2.525, 9.641, 22.524], [-0.085, 9.656, 20.176], [5.288, 0.892, 24.284], [5.862, 0.059, 16.825], [5.506, 9.839, 20.177], [8.099, 7.883, 24.344], [7.15, 9.375, 15.399], [7.774, 2.642, 22.53], [2.849, 7.894, 24.342], [7.764, 7.474, 17.044], [3.996, 2.642, 23.921], [4.102, 4.207, 20.189], [1.41, 0.89, 22.817], [5.14, 8.663, 16.715], [2.849, 0.888, 24.343], [1.094, 4.567, 20.492], [-0.002, 9.641, 22.331], [5.29, 7.89, 24.288], [0.733, 6.627, 16.267], [6.267, 7.339, 15.518], [2.848, 4.393, 24.352], [3.997, 6.14, 23.921], [10.341, 6.352, 20.088], [5.248, 9.636, 22.328], [1.733, 4.961, 17.107], [8.509, 2.896, 14.489], [3.957, 0.605, 20.704], [0.004, 6.135, 22.338], [10.267, 8.351, 15.509], [0.039, 0.885, 24.291], [7.772, 9.637, 22.535], [6.814, 9.443, 18.596], [2.382, 9.634, 14.417], [9.972, 5.016, 15.495], [7.117, 5.301, 15.683], [3.01, 2.288, 19.359], [3.776, 9.22, 13.336], [5.61, 4.356, 16.792], [3.245, 6.262, 19.135], [2.764, 0.368, 19.089], [2.341, 3.691, 14.79], [7.136, 1.432, 16.235], [1.552, 4.947, 12.583], [1.152, 10.058, 16.183], [3.382, 2.15, 15.756], [1.054, 9.984, 18.52], [9.388, 5.024, 12.694], [8.316, 4.774, 14.263], [9.389, 0.317, 15.216], [7.444, 7.634, 18.818], [8.731, 8.938, 14.539], [3.761, 3.241, 17.212], [5.154, 8.231, 14.036], [1.996, 6.325, 14.72], [9.45, 2.426, 16.799], [3.803, 9.119, 19.108], [2.912, 0.633, 17.21]]}, "run_times": ["melt and quench of 2 cells with the learned potential PET-MAD, 64 runs (170 atoms): 3,289 to 6,056 s each on 4 vCPUs (AMD EPYC, Intel Xeon).", "r²SCAN relaxation, 127 runs (170 atoms): 133 to 1,243 s each on 16 vCPUs (AMD EPYC, Intel Xeon).", "HSE06 single point, 4 runs (170 atoms): 658 to 1,104 s each on 16 vCPUs (AMD EPYC, Intel Xeon)."]}